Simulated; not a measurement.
{"formula": "Ba2PtPuO6", "space_group": "C2/m", "property": "relaxed structure and formation energy", "method": {"name": "r²SCAN", "program": "dft", "known_error": "On compounds of Pa to Cm in our tests, with or without rVV10, it missed over 50 measured formation enthalpies by 0.07 to 0.08 eV per atom and 147 volumes by 2.2% on average."}, "notes": ["A learned potential took the relaxation's first steps, and DFT finished it. No distortion of lower symmetry was looked for, except any that an order of spins or orbitals brings, so the crystal may be unstable against one.", "The values with spin–orbit coupling rest on a further run, with no atom moved and the spins started along c. All the others leave it out. With Pa to Cm we haven't tested the coupling's effect on the formation energy against measurement, and it can differ much between functionals and between programs.", "The hull is built from a list of measured and predicted phases of these elements, in the same method. Most of those were relaxed by a learned potential and then loosely by DFT, which in a few left the potential's cell as it was.", "In our tests the cohesive energies of 22 transition metals missed by 0.4 eV per atom on average, and a compound carries its elements' errors in proportion.", "In our tests the cohesive energies of Th to Cm missed by up to 1 eV per atom.", "The density takes Pu's mass number as 244.", "A label such as O1 counts that element's sites, in the structure's order.", "The formation energy is relative to bcc Ba, fcc Pt, distorted δ-Pu (not its usual form, antiferromagnetic in r²SCAN, unlike the real metal) and O₂ molecules.", "A partly filled 5f shell has several states in r²SCAN, and a calculation can end in one that is up to 0.1 eV per atom above the lowest, with another gap and another ranking of the magnetic orders.", "The moments on plutonium are the spins alone, without the orbital moment, which opposes the spin and is usually as large or larger. The real moments on plutonium, and their order, may be quite different, or they may vanish.", "Plutonium has no stable isotope, so this crystal is radioactive.", "Its two gaps alone don't show whether spin–orbit coupling has inverted the bands.", "r²SCAN can choose the wrong magnetic order, or give one to a crystal that really has none."], "caution": "Some of these results are doubtful; see the notes after them.", "values": {"formation_energy_eV_per_atom": -2.538, "energy_above_hull_meV_per_atom": 24, "cohesive_energy_eV_per_atom": 5.54, "band_gap_eV": 0.3, "gap_is_direct": true, "least_direct_gap_eV": 0.3, "density_g_per_cm3": 8.26, "volume_Å3_per_atom": 16.28, "magnetic_order": "ferromagnetic", "kind_of_order_is_decided_in_this_method": false, "net_moment_μB_per_formula_unit": 2.0, "formation_energy_with_spin_orbit_eV_per_atom": -2.584, "band_gap_with_spin_orbit_eV": 0.24, "dimensions_of_bonding": 3, "is_polar": false, "nearest_neighbours_Å": {"Pu–O": 1.93, "Pt–O": 2.01, "Ba–O": 2.66}, "neighbours": {"Ba": "8 O at 2.66 to 3.09 Å [2 more O at 3.60 Å]", "Pt": "4 O at 2.01 Å [PtO₄ square, angles 87 to 93°]", "Pu": "6 O (2 at 1.93 and 4 at 2.16 Å) [PuO₆ octahedron, uneven bonds, angles 85 to 95°]", "O1": "1 Pu at 1.93 Å and 4 Ba (1 at 2.66, 2 at 2.98 and 1 at 3.09 Å)", "O2": "1 Pt at 2.01 Å, 1 Pu at 2.16 Å and 2 Ba at 2.72 and 2.77 Å"}, "shortest_distances_of_other_pairs_Å": {"Ba–Pt": 3.54, "Ba–Pu": 3.64, "Ba–Ba": 3.81, "Pt–Pu": 3.96}, "lowest_mixture_of_other_formulas": [{"formula": "Ba2PuO5", "space_group": "C2/c", "share_of_atoms": 0.533, "formation_energy_eV_per_atom": -3.04, "structure_is_from": "Alexandria"}, {"formula": "BaPtO3", "space_group": "P6_3cm", "share_of_atoms": 0.333, "formation_energy_eV_per_atom": -1.738, "structure_is_by_analogy": true}, {"formula": "PuO2", "space_group": "Fm-3m", "share_of_atoms": 0.1, "formation_energy_eV_per_atom": -3.581, "structure_is_from": "the Materials Project"}, {"formula": "Pt", "share_of_atoms": 0.033}], "energy_above_that_mixture_meV_per_atom": 21}, "structure": {"cell": {"a": 11.304, "b": 5.76, "c": 5.433, "beta": 113.06}, "sites": [["Ba", "4i", 0.2328, 0, 0.7138], ["Pt", "2a", 0, 0, 0], ["Pu", "2d", 0, 0.5, 0.5], ["O", "4i", 0.3233, 0, 0.2455], ["O", "8j", 0.0626, 0.2393, 0.2908]], "relaxed_in": "r²SCAN", "before_relaxation": {"source": "a calculated one from the Alexandria database", "space_group": "C2/m", "cell": {"a": 11.52, "b": 5.793, "c": 5.472, "beta": 112.91}, "sites": [["Ba", "4i", 0.2339, 0, 0.7147], ["Pt", "2a", 0, 0, 0], ["Pu", "2d", 0, 0.5, 0.5], ["O", "4i", 0.324, 0, 0.2447], ["O", "8j", 0.0625, 0.2393, 0.2924]]}}, "notes_on_the_results": {"notes": ["Through its 8 O, Ba shares faces with 2 Ba and 1 Pu, edges with 2 Ba, 1 Pt and 2 Pu, and corners with 4 Ba, 2 Pt and 1 Pu. Through its 4 O, Pt shares edges with 2 Ba, and corners with 4 Ba and 4 Pu. Through its 6 O, Pu shares faces with 2 Ba, edges with 4 Ba, and corners with 2 Ba and 4 Pt.", "The crystal lies 24 meV per atom above another structure of this formula, one built by analogy with a form of Ba₂CePtO₆, in space group Fm-3m. That structure has a formation energy of −2.562 eV per atom and 14.9 Å³ per atom, and is listed with 10 atoms in its primitive cell. On its own mesh of k-points, that structure's gap is 1.1 eV in r²SCAN (a full calculation may find another magnetic order, and a gap that differs by about 1 eV).", "The magnetic order is undecided, since the lowest states are too close to rank with confidence.", "The band gap is direct, at the zone-boundary point k = (0.5, 0.5, −0.5). Both edges of the gap belong to the majority spin. The valence bands are as high at a point near k = (0, 0.52, 0.5), to within 0.01 eV. r²SCAN puts the filled 5f levels of plutonium too high and the empty ones too low, so the real gap may be much wider than r²SCAN's, as it was by 1.5 to 2 eV in our tests of three dioxides. Here k is in the reciprocal axes of the conventional cell."]}, "run_times": {"relaxation_and_ground_state": ["The learned potential PET-OMat, first guess at the structure, which DFT may not use (10 atoms): 8 s on 4 vCPUs (AMD EPYC).", "r²SCAN single point, 5 runs (10 atoms): from 14 s (135 k-points, light settings) to 61 s (120 k-points, spin-polarised, light settings) on 4 vCPUs (Intel Xeon), summing to 3.7 min.", "r²SCAN single point, 18 runs (spin-polarised): from 21 s (20 atoms, 64 k-points, light settings) to 3.2 min (40 atoms, 32 k-points, light settings) on 16 vCPUs, summing to 18 min.", "r²SCAN relaxation (10 atoms, 135 k-points, spin-polarised, 8 steps): 1.8 min on 16 vCPUs (Intel Xeon).", "r²SCAN single point with band energies, 2 runs (10 atoms, 256 k-points, spin-polarised): 35 s (bands at 34 k-points) and 53 s (bands at 218 k-points) on 16 vCPUs (Intel Xeon).", "r²SCAN single point with band energies (10 atoms, 75 k-points, bands at 15 k-points, spin-polarised): 59 s on 4 vCPUs (Intel Xeon).", "r²SCAN+SOC single point with band energies, 2 runs (10 atoms, 75 k-points): 52 s (bands at 15 k-points) and 2.3 min (with a search for the band edges over many further k-points) on 16 vCPUs (Intel Xeon).", "Together these used 6.8 vCPU-hours."]}}